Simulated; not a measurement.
{"series": "A metal's adatom takes a ligand from the terrace and desorbs (the metal and its face: Ru on Ru(0001); the atoms of that element that it already has: 2; its other ligands, which are O atoms: 1; the atoms of that element on the cell's terrace: 1)", "what_changes": "the element that it takes", "about": "These values are gathered from the members' own records, and the series may have further members that aren't given here. A pair of members is compared in the methods that have both. The methods disagree on it if two put it in opposite orders, each by more than any stated margin, and it's otherwise too close to tell if one is within that margin. Signs are counted likewise. A percentage is null where the mean size is within the margin. Agreement between methods doesn't show that they're right.", "quantities": [{"quantity": "the reaction energy of the ligand's uptake, to the lowest adsorbed product found, in eV", "methods_and_checks": ["Plane-wave PAW DFT on slabs in the DFT code, with no zero-point terms. A learned potential proposed the structures, r²SCAN+rVV10 converged them, and any other method is a single point on those. This sort of step hasn't been checked against measurements. In a related check of 14 measured bonds of H, O, Cl and I atoms to metals, r²SCAN+rVV10 overbound by a mean 12% (28% in the four with a halogen), where RPBE erred by 5%. RPBE has no dispersion term, so can put a state that dispersion binds, as it does a large adsorbed molecule, far too high. The methods' agreement is therefore also counted without it."], "members": [{"member": "F", "note": "Its own record lists a doubt.", "r²SCAN+rVV10": 0.16, "rev-vdW-DF2": 0.25, "RPBE": 0.14}, {"member": "Cl", "note": "Its own record lists a doubt.", "r²SCAN+rVV10": 0.18, "rev-vdW-DF2": 0.21, "RPBE": 0.42}], "agreement": {"margin": 0.03, "all methods but RPBE": {"on_each_member's_sign": {"agree": 2, "disagree": 0}, "on_each_pair's_order": {"agree": 0, "disagree": 0, "too_close_to_tell": 1}}, "all methods": {"on_each_member's_sign": {"agree": 2, "disagree": 0}, "on_each_pair's_order": {"agree": 0, "disagree": 1}}, "rev-vdW-DF2 against r²SCAN+rVV10": {"on_each_member's_sign": {"agree": 2, "disagree": 0}, "on_each_pair's_order": {"agree": 0, "disagree": 0, "too_close_to_tell": 1}, "mean_difference": 0.06, "mean_absolute_difference_as_percent_of_the_mean_size": 35.3, "mean_absolute_difference_in_changes_between_members_as_percent_of_their_mean_size": null}, "RPBE against r²SCAN+rVV10": {"on_each_member's_sign": {"agree": 2, "disagree": 0}, "on_each_pair's_order": {"agree": 0, "disagree": 0, "too_close_to_tell": 1}, "mean_difference": 0.11, "mean_absolute_difference_as_percent_of_the_mean_size": 76.5, "mean_absolute_difference_in_changes_between_members_as_percent_of_their_mean_size": null}}}, {"quantity": "the desorption energy of the lowest adsorbed product found, in eV", "methods_and_checks": ["Plane-wave PAW DFT on slabs in the DFT code, with no zero-point terms. A learned potential proposed the structures, r²SCAN+rVV10 converged them, and any other method is a single point on those. This sort of step hasn't been checked against measurements. In a related check of 14 measured bonds of H, O, Cl and I atoms to metals, r²SCAN+rVV10 overbound by a mean 12% (28% in the four with a halogen), where RPBE erred by 5%. RPBE has no dispersion term, so can put a state that dispersion binds, as it does a large adsorbed molecule, far too high. The methods' agreement is therefore also counted without it."], "members": [{"member": "F", "note": "Its own record lists a doubt.", "r²SCAN+rVV10": 5.07, "rev-vdW-DF2": 4.49, "RPBE": 3.04}, {"member": "Cl", "note": "Its own record lists a doubt.", "r²SCAN+rVV10": 6.34, "rev-vdW-DF2": 5.73, "RPBE": 3.53}], "agreement": {"margin": 0.03, "all methods but RPBE": {"on_each_member's_sign": {"agree": 2, "disagree": 0}, "on_each_pair's_order": {"agree": 1, "disagree": 0}}, "all methods": {"on_each_member's_sign": {"agree": 2, "disagree": 0}, "on_each_pair's_order": {"agree": 1, "disagree": 0}}, "rev-vdW-DF2 against r²SCAN+rVV10": {"on_each_member's_sign": {"agree": 2, "disagree": 0}, "on_each_pair's_order": {"agree": 1, "disagree": 0}, "mean_difference": -0.595, "mean_absolute_difference_as_percent_of_the_mean_size": 10.4, "mean_absolute_difference_in_changes_between_members_as_percent_of_their_mean_size": 2.4}, "RPBE against r²SCAN+rVV10": {"on_each_member's_sign": {"agree": 2, "disagree": 0}, "on_each_pair's_order": {"agree": 1, "disagree": 0}, "mean_difference": -2.42, "mean_absolute_difference_as_percent_of_the_mean_size": 42.4, "mean_absolute_difference_in_changes_between_members_as_percent_of_their_mean_size": 61.4}}}, {"quantity": "the reaction energy, to the product in the gas, in eV", "methods_and_checks": ["Plane-wave PAW DFT on slabs in the DFT code, with no zero-point terms. A learned potential proposed the structures, r²SCAN+rVV10 converged them, and any other method is a single point on those. This sort of step hasn't been checked against measurements. In a related check of 14 measured bonds of H, O, Cl and I atoms to metals, r²SCAN+rVV10 overbound by a mean 12% (28% in the four with a halogen), where RPBE erred by 5%. RPBE has no dispersion term, so can put a state that dispersion binds, as it does a large adsorbed molecule, far too high. The methods' agreement is therefore also counted without it."], "members": [{"member": "F", "note": "Its own record lists a doubt.", "r²SCAN+rVV10": 5.23, "rev-vdW-DF2": 4.74, "RPBE": 3.17}, {"member": "Cl", "note": "Its own record lists a doubt.", "r²SCAN+rVV10": 6.52, "rev-vdW-DF2": 5.95, "RPBE": 3.96}], "agreement": {"margin": 0.03, "all methods but RPBE": {"on_each_member's_sign": {"agree": 2, "disagree": 0}, "on_each_pair's_order": {"agree": 1, "disagree": 0}}, "all methods": {"on_each_member's_sign": {"agree": 2, "disagree": 0}, "on_each_pair's_order": {"agree": 1, "disagree": 0}}, "rev-vdW-DF2 against r²SCAN+rVV10": {"on_each_member's_sign": {"agree": 2, "disagree": 0}, "on_each_pair's_order": {"agree": 1, "disagree": 0}, "mean_difference": -0.53, "mean_absolute_difference_as_percent_of_the_mean_size": 9.0, "mean_absolute_difference_in_changes_between_members_as_percent_of_their_mean_size": 6.2}, "RPBE against r²SCAN+rVV10": {"on_each_member's_sign": {"agree": 2, "disagree": 0}, "on_each_pair's_order": {"agree": 1, "disagree": 0}, "mean_difference": -2.31, "mean_absolute_difference_as_percent_of_the_mean_size": 39.3, "mean_absolute_difference_in_changes_between_members_as_percent_of_their_mean_size": 38.8}}}]}